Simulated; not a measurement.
{"material": "amorphous SiO₂/largely crystalline HfO₂ with an oxide layer of 75% Pb and 25% Th", "family": "dipole layers between amorphous silica and largely crystalline hafnia", "design": {"dopant": "Pb", "codopant": "Th", "share": 25}, "added_cations_1e14_per_cm2": {"Pb": 5.44, "Th": 1.81}, "method": "Learned potentials made this structure. NEP89 quenched the two films, and PET-MAD relaxed them, and then, with every mass set to 25 u, melted the middle of the stack at 5000 K, held it at 3200 K for 4.5 ps, cooled it to 1400 K in 9 ps and then to 100 K, and relaxed it. r²SCAN at 500 eV (PAW, Γ point, dipole correction) then relaxed it for up to 12 steps, towards 0.12 eV/Å. Atoms tagged 0 stayed where the potentials put them, and those tagged 2 moved as one body. The undoped stacks' and crystalline oxides' values were calculated beforehand in the DFT code, with the same PAW files. A threshold shift is the vacuum step of a blank, which is the same stack with a layer of HfO₂, less this stack's.", "check_against_measurements": "This method missed its check: for six elements, differences between mean shifts were 0.32 V off, where 0.25 was allowed and predicting no change gives 0.44. That supports a large change's direction, and not its size. The other quantities are unchecked. No measured shift was compared for Pb. No measured shift was compared for Th.", "limits": "There is no silicon channel, gate metal or fixed charge, and the layer was put at the interface by hand. The potentials have no explicit long-range electrostatics. PET-MAD's energies favour large dipoles more than r²SCAN's do, so it probably exaggerates differences between layers. The slab's free faces can set its gap. The melt's height is fixed by an assumed volume for each oxide, which the added thickness mostly repeats.", "note": "This is one small glass. Its step scatters from glass to glass by 0.6 to 1.2 V, depending on the layer, so only the mean of many is a prediction. A state's shares are as the DFT code divides it among the atoms, and another division would give other shares.", "zero_of_the_shifts": "The blank only adds HfO₂ to HfO₂, which should shift nothing, yet its vacuum step lies 0.26 ± 0.05 V from that of the stack with no layer, for an unknown cause. So the zero of these shifts is unsure by about that much, and those from the blank were mostly more negative than the measured ones.", "threshold_shift_of_all_cells_V": {"mean": -0.705, "standard_error": 0.078, "cells": 128, "mean_from_the_stack_with_no_layer": -0.44}, "r2SCAN": {"vacuum_step_hafnia_less_silica_eV": -0.778, "slab_gap_eV": 3.824, "highest_filled_state_shares": {"Si": 0.0, "O": 0.95, "Hf": 0.05, "Pb": 0.0, "Th": 0.0}, "lowest_empty_state_shares": {"Si": 0.0, "O": 0.41, "Hf": 0.13, "Pb": 0.46, "Th": 0.0}, "threshold_shift_V": -1.074, "largest_force_left_eV_per_angstrom": 0.099, "dopants": {"Pb": {"effective_coordination_number": 3.1, "oxygen_bond_angstrom": 2.331, "share_of_its_oxygens_on_Si": 0.37, "share_of_its_oxygens_on_Hf": 0.68}, "Th": {"effective_coordination_number": 6.11, "oxygen_bond_angstrom": 2.353, "share_of_its_oxygens_on_Si": 0.71, "share_of_its_oxygens_on_Hf": 0.43}}, "Si_O_Si_bridges": 42, "oxygens_on_one_Si": 12, "O_O_bonds": 0}, "structure_from_the_learned_potentials": {"cell_angstrom": [10.5, 10.5, 30.0], "elements": "Si Si Si O O O O O Si O O O O O O O O O Si O Si O O O Si O O O O O Si O Si O O Si Si O Si Si Si O O O Si O O O Si O O Si O Si Si O O O O O O O O Si O O O Si Si O Si Si Hf O O Hf Hf O Hf O O O O O O Hf O Hf O Hf Hf O O Hf Hf O O O O Hf O O Hf O O O O Hf Hf Hf O Hf O O O O O Hf O O O O O Hf O Hf Hf O Hf O O O Hf O Hf O O O O O Hf O O O Pb Pb Pb O O O O Th Pb O O O Th Pb O O Pb O", "tags": "101000110010010110110100101010110101100011110110011011010001100101011000122122212221121222221212122211121121112211112121112121221111222221211121111111111111111111", "positions_angstrom": [[5.653, 8.403, 11.605], [5.356, 6.507, 6.104], [5.637, 1.416, 9.422], [4.18, 5.397, 5.942], [1.628, 4.806, 5.871], [1.114, 8.47, 8.038], [4.658, 1.694, 10.698], [7.251, 2.606, 11.68], [8.049, 5.33, 6.315], [6.78, 2.412, 8.768], [0.695, 10.139, 12.897], [6.089, 2.103, 6.251], [2.906, 4.525, 8.167], [0.586, 2.163, 12.97], [0.042, 10.028, 6.239], [7.533, 6.819, 13.992], [7.191, 8.583, 12.073], [6.75, 5.894, 5.51], [2.871, 5.577, 9.418], [4.786, 9.745, 11.922], [1.043, 8.726, 6.445], [5.546, 8.043, 10.002], [2.514, 9.02, 5.886], [9.442, 9.755, 8.572], [0.238, 1.875, 9.706], [4.476, 9.098, 7.79], [2.967, 1.019, 12.567], [7.927, 3.803, 6.824], [1.391, 8.206, 15.687], [8.487, 1.21, 7.02], [0.281, 4.767, 10.653], [1.178, 0.928, 10.629], [0.017, 8.71, 9.195], [0.321, 4.891, 12.237], [3.513, 2.834, 6.23], [1.383, 0.986, 12.237], [7.977, 1.251, 11.041], [0.571, 7.324, 5.785], [4.574, 1.642, 6.603], [4.758, 7.742, 8.624], [4.498, 0.835, 12.09], [9.166, 1.754, 10.061], [6.778, 0.45, 10.18], [5.868, 4.177, 13.222], [0.358, 5.767, 6.224], [0.776, 3.351, 10.017], [0.714, 8.803, 10.684], [5.62, 6.753, 7.686], [9.351, 6.058, 8.75], [1.404, 5.809, 10.074], [9.284, 5.008, 9.981], [4.083, 9.208, 6.209], [3.814, 5.006, 10.603], [2.431, 7.563, 14.579], [9.804, 0.37, 7.443], [9.527, 7.467, 9.457], [4.896, 7.964, 5.484], [0.142, 5.61, 7.845], [4.504, 1.344, 8.208], [8.593, 0.46, 12.277], [5.131, 7.048, 12.352], [0.369, 1.413, 8.147], [4.37, 0.25, 5.785], [8.145, 8.174, 13.344], [9.456, 5.36, 5.489], [1.847, 7.877, 13.052], [3.315, 7.041, 8.79], [0.594, 8.606, 12.301], [6.601, 2.696, 13.198], [8.207, 6.273, 7.636], [3.06, 4.377, 6.543], [7.349, 2.369, 7.232], [4.079, 4.891, 17.899], [9.77, 5.192, 24.459], [6.273, 7.998, 24.515], [9.457, 7.643, 19.366], [1.023, 9.15, 24.084], [9.772, 10.441, 24.46], [8.02, 3.899, 24.088], [6.202, 0.754, 20.838], [1.022, 7.68, 22.693], [1.02, 5.155, 22.501], [2.77, 5.192, 24.455], [2.635, 9.311, 20.629], [9.684, 9.186, 20.63], [2.772, 1.316, 22.985], [5.831, 4.809, 18.854], [8.023, 9.148, 24.088], [6.268, 2.749, 24.516], [6.27, 1.312, 22.99], [1.021, 3.9, 24.083], [8.019, 2.428, 22.702], [3.193, 10.116, 16.765], [2.772, 6.566, 22.985], [7.191, 5.903, 17.736], [4.53, 10.405, 22.503], [0.578, 3.462, 19.399], [2.772, 8.002, 24.51], [4.527, 5.156, 22.503], [4.522, 3.899, 24.086], [6.058, 10.063, 16.705], [2.562, 6.573, 20.806], [1.091, 5.16, 20.346], [8.022, 7.679, 22.699], [2.658, 1.314, 20.802], [8.015, 9.449, 18.752], [8.02, 5.152, 22.505], [7.892, 9.126, 16.721], [2.413, 2.469, 19.023], [4.625, 8.692, 16.939], [4.524, 7.68, 22.697], [9.769, 1.313, 22.988], [6.362, 7.478, 16.597], [7.919, 2.033, 19.263], [0.859, 6.368, 18.689], [7.684, 6.721, 19.432], [8.021, 10.403, 22.506], [8.137, 0.236, 20.298], [6.271, 5.19, 24.462], [1.159, 0.886, 18.499], [3.591, 6.848, 17.724], [4.237, 1.401, 18.789], [1.02, 10.405, 22.501], [1.12, 10.092, 16.767], [9.774, 8.001, 24.511], [2.568, 7.796, 19.286], [4.525, 9.15, 24.086], [1.019, 2.428, 22.694], [0.871, 10.332, 20.35], [9.003, 7.431, 17.244], [0.901, 8.875, 18.71], [3.044, 3.294, 17.24], [6.273, 6.563, 22.989], [4.522, 2.43, 22.696], [9.771, 6.564, 22.987], [6.272, 10.44, 24.464], [2.773, 10.442, 24.454], [7.683, 2.391, 14.347], [2.769, 2.752, 24.509], [9.503, 10.293, 16.54], [4.319, 0.04, 20.275], [8.704, 4.725, 17.376], [9.772, 2.751, 24.513], [9.98, 6.336, 20.842], [4.568, 1.471, 16.473], [5.958, 5.141, 10.998], [0.086, 5.992, 16.52], [5.426, 1.523, 13.233], [5.48, 4.982, 16.376], [0.956, 0.964, 15.435], [9.677, 7.996, 12.783], [9.483, 0.932, 14.31], [6.658, 3.514, 20.49], [4.451, 8.923, 18.993], [3.026, 4.319, 19.627], [2.741, 5.95, 14.582], [5.459, 6.168, 14.504], [9.51, 2.621, 17.862], [3.977, 8.081, 15.002], [9.861, 1.175, 20.87], [2.209, 4.179, 13.017], [8.176, 9.284, 14.558]]}, "structure_after_r2SCAN": {"cell_angstrom": [10.5, 10.5, 30.0], "elements": "Si Si Si O O O O O Si O O O O O O O O O Si O Si O O O Si O O O O O Si O Si O O Si Si O Si Si Si O O O Si O O O Si O O Si O Si Si O O O O O O O O Si O O O Si Si O Si Si Hf O O Hf Hf O Hf O O O O O O Hf O Hf O Hf Hf O O Hf Hf O O O O Hf O O Hf O O O O Hf Hf Hf O Hf O O O O O Hf O O O O O Hf O Hf Hf O Hf O O O Hf O Hf O O O O O Hf O O O Pb Pb Pb O O O O Th Pb O O O Th Pb O O Pb O", "tags": "101000110010010110110100101010110101100011110110011011010001100101011000122122212221121222221212122211121121112211112121112121221111222221211121111111111111111111", "positions_angstrom": [[5.659, 8.395, 11.538], [5.356, 6.507, 6.104], [5.631, 1.409, 9.407], [4.18, 5.397, 5.942], [1.628, 4.806, 5.871], [1.114, 8.47, 8.038], [4.646, 1.669, 10.68], [7.209, 2.564, 11.584], [8.049, 5.33, 6.315], [6.78, 2.412, 8.768], [0.665, 10.085, 12.859], [6.089, 2.103, 6.251], [2.906, 4.525, 8.167], [0.561, 2.123, 12.902], [0.042, 10.028, 6.239], [7.504, 6.724, 13.848], [7.214, 8.511, 11.931], [6.75, 5.894, 5.51], [2.876, 5.574, 9.42], [4.815, 9.734, 11.893], [1.043, 8.726, 6.445], [5.576, 8.065, 9.95], [2.514, 9.02, 5.886], [9.442, 9.755, 8.572], [0.235, 1.865, 9.702], [4.476, 9.098, 7.79], [2.948, 0.939, 12.556], [7.927, 3.803, 6.824], [1.23, 8.105, 15.526], [8.487, 1.21, 7.02], [0.277, 4.753, 10.651], [1.172, 0.9, 10.604], [0.017, 8.71, 9.195], [0.305, 4.859, 12.236], [3.513, 2.834, 6.23], [1.366, 0.929, 12.213], [7.957, 1.213, 10.962], [0.571, 7.324, 5.785], [4.574, 1.642, 6.603], [4.758, 7.742, 8.624], [4.479, 0.809, 12.063], [9.156, 1.749, 10.019], [6.765, 0.409, 10.1], [5.824, 4.161, 13.068], [0.358, 5.767, 6.224], [0.767, 3.341, 10.012], [0.739, 8.798, 10.648], [5.62, 6.753, 7.686], [9.351, 6.058, 8.75], [1.409, 5.792, 10.082], [9.283, 5.013, 9.982], [4.083, 9.208, 6.209], [3.835, 5.0, 10.585], [2.314, 7.464, 14.474], [9.804, 0.37, 7.443], [9.527, 7.467, 9.454], [4.896, 7.964, 5.484], [0.142, 5.61, 7.845], [4.504, 1.344, 8.208], [8.562, 0.404, 12.183], [5.093, 7.048, 12.248], [0.369, 1.413, 8.147], [4.37, 0.25, 5.785], [8.12, 8.081, 13.218], [9.456, 5.36, 5.489], [1.824, 7.799, 12.933], [3.315, 7.041, 8.79], [0.573, 8.563, 12.243], [6.566, 2.692, 13.1], [8.207, 6.273, 7.636], [3.06, 4.377, 6.543], [7.349, 2.369, 7.232], [3.84, 4.815, 17.645], [9.486, 5.091, 24.188], [5.99, 7.898, 24.244], [9.208, 7.564, 19.12], [0.74, 9.049, 23.813], [9.488, 10.341, 24.19], [7.737, 3.799, 23.817], [5.937, 0.68, 20.577], [0.738, 7.579, 22.422], [0.737, 5.055, 22.23], [2.487, 5.092, 24.184], [2.373, 9.232, 20.367], [9.428, 9.094, 20.393], [2.488, 1.216, 22.714], [5.573, 4.71, 18.64], [7.74, 9.048, 23.817], [5.985, 2.649, 24.245], [5.987, 1.212, 22.719], [0.738, 3.799, 23.812], [7.736, 2.328, 22.431], [3.015, 10.013, 16.589], [2.489, 6.466, 22.714], [6.938, 5.809, 17.544], [4.246, 10.305, 22.232], [0.33, 3.383, 19.131], [2.489, 7.902, 24.24], [4.244, 5.056, 22.232], [4.238, 3.799, 23.814], [5.887, 9.987, 16.46], [2.302, 6.483, 20.546], [0.827, 5.079, 20.077], [7.739, 7.578, 22.428], [2.389, 1.237, 20.54], [7.811, 9.389, 18.488], [7.737, 5.052, 22.234], [7.717, 9.047, 16.48], [2.178, 2.399, 18.766], [4.468, 8.633, 16.779], [4.241, 7.58, 22.426], [9.486, 1.213, 22.717], [6.183, 7.4, 16.37], [7.654, 1.942, 19.003], [0.624, 6.293, 18.432], [7.4, 6.707, 19.197], [7.737, 10.303, 22.234], [7.872, 0.151, 20.041], [5.988, 5.089, 24.191], [0.924, 0.815, 18.269], [3.405, 6.78, 17.518], [4.011, 1.343, 18.557], [0.736, 10.305, 22.23], [0.94, 10.002, 16.598], [9.491, 7.901, 24.24], [2.329, 7.716, 19.045], [4.242, 9.049, 23.815], [0.736, 2.328, 22.423], [0.607, 10.252, 20.096], [8.794, 7.346, 17.002], [0.65, 8.796, 18.473], [2.828, 3.208, 16.985], [5.99, 6.463, 22.718], [4.239, 2.33, 22.425], [9.487, 6.464, 22.716], [5.989, 10.339, 24.193], [2.49, 10.342, 24.183], [7.658, 2.445, 14.245], [2.486, 2.652, 24.238], [9.358, 10.207, 16.342], [4.06, -0.032, 20.034], [8.485, 4.667, 17.242], [9.488, 2.651, 24.242], [9.704, 6.236, 20.569], [4.353, 1.395, 16.237], [5.996, 5.116, 10.885], [-0.159, 5.888, 16.272], [5.403, 1.514, 13.197], [5.291, 4.898, 16.171], [0.854, 0.95, 15.337], [9.665, 7.925, 12.697], [9.402, 0.923, 14.215], [6.394, 3.401, 20.254], [4.256, 8.843, 18.81], [2.772, 4.247, 19.36], [2.607, 5.853, 14.506], [5.37, 6.136, 14.337], [9.259, 2.547, 17.632], [3.843, 7.998, 14.853], [9.59, 1.094, 20.594], [2.174, 4.085, 12.995], [8.079, 9.22, 14.385]]}, "run_times": ["melt and quench of 2 cells with the learned potential PET-MAD, 64 runs (162 atoms): 2,107 to 6,017 s each on 4 vCPUs (AMD EPYC, Intel Xeon).", "r²SCAN relaxation, 128 runs (162 atoms): 150 to 1,161 s each on 16 vCPUs (AMD EPYC, Intel Xeon).", "HSE06 single point, 4 runs (162 atoms): 513 to 1,019 s each on 16 vCPUs (AMD EPYC, Intel Xeon)."]}